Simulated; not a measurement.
{"formula": "Am(OH)3", "space_group": "P6_3/m", "property": "refractive index and optical absorption", "method": {"name": "r²SCAN by independent particles, moved to HSE06's gap, without excitons, local fields, phonons or spin–orbit coupling", "program": "dft", "known_error": "In our test on PbTe, whose gap spin–orbit coupling nearly closes, this method falsely made it a solar cell of 28% efficiency."}, "notes": ["Spin–orbit coupling, which is left out, splits a partly filled f shell, and may change the gap and this spectrum markedly.", "The onsets share the error of HSE06's gap. We have no test on such magnets, and in our tests on four magnetic dioxides of actinides HSE06 missed the measured gap by 0.3 eV on average.", "The remaining notes are on the crystal's structure and ground state.", "Nearly all the compounds of Am from which the hull is built are copies of like elements' compounds, so a missing competing phase is likelier than usual.", "A partly filled 5f shell has several states in r²SCAN, and a calculation can end in one that is up to 0.1 eV per atom above the lowest, with another gap and another ranking of the magnetic orders. In our tests against measurement, r²SCAN bound trivalent americium too weakly, by about 0.8 eV for each Am atom, and tetravalent by 0.4. So it can make americium divalent where it really isn't.", "The ground state's moments on americium are the spins alone, without the orbital moments that spin–orbit coupling brings. In trivalent americium, the usual kind, the orbital moment cancels the spin, so americium may really have no moment.", "r²SCAN puts the filled 5f levels of americium too high and the empty ones too low, so the real gap may be much wider than r²SCAN's, as it was by 1.5 to 2 eV in our tests of three dioxides.", "The ground state's two gaps alone don't show whether spin–orbit coupling has inverted the bands.", "With spin–orbit coupling a gap in r²SCAN is usually too narrow, unless the bands are inverted, so it needn't be nearer the real one than the gap without.", "r²SCAN can choose the wrong magnetic order, or give one to a crystal that really has none."], "caution": "Some of these results are doubtful; see the notes after them.", "values": {"refractive_index_at_long_wavelengths": 1.8, "electronic_permittivity": 3.25, "refractive_index_at_589_nm": 1.84, "refractive_index_at_589_nm_by_polarisation": {"across c": 1.79, "along c": 1.93}, "birefringence_at_long_wavelengths": 0.098, "birefringence_at_589_nm": 0.145, "abbe_number": 23, "onset_of_direct_absorption_at_1_per_μm_eV": 3.33, "onset_above_band_gap_eV": 0.0, "onset_of_direct_absorption_at_10_per_μm_eV": 3.36, "direct_absorption_at_589_nm_per_μm": 0, "efficiency_of_an_ideal_solar_cell_0.5_μm_thick_by_direct_absorption_percent": 1.7}, "structure": {"cell": {"a": 6.421, "c": 3.727}, "sites": [["Am", "2c", "1/3", "2/3", 0.25], ["O", "6h", 0.3922, 0.0824, 0.25], ["H", "6h", 0.274, 0.1329, 0.25]], "relaxed_in": "r²SCAN", "starting_structure": "a guess, made by putting other elements into another crystal's structure, with its cell estimated from like compounds, by learned potentials and a fit to DFT's volumes"}, "ground_state": {"method": "r²SCAN", "program": "dft", "energy_above_hull_meV_per_atom": 0, "magnetic_order": "antiferromagnetic"}, "notes_on_the_results": {"notes": ["Spin–orbit coupling takes much of r²SCAN's gap, so this spectrum, which lacks it, may be far from the real one.", "Every transition is moved up by 2.72 eV, which makes the least direct gap 3.33 eV, as in HSE06. That is also its band gap.", "The transition across r²SCAN's least direct gap is forbidden or nearly so: its Kane energy 2|p|²/m is under 0.01 eV. No transition at that point up to 3.0 eV higher has a mean Kane energy of 1 eV. But absorption is strong just above that gap, so the transition across the least direct gap doesn't describe the edge.", "Some polarisation reaches 1 per μm at 3.33 eV, and at 3.41 eV all of them do, a spread of 0.08 eV. By axis, it is first reached at 3.39 eV across c and 3.33 eV along c.", "Up to 10 eV, the mean ε₂, smoothed by 0.1 eV, has 5 peaks, of which the lowest in energy and the most prominent are 1.7 at 3.5 eV, 0.71 at 6.2 eV, 0.88 at 7.0 eV and 2.5 at 9.6 eV.", "The shift exceeds the gap that it corrects, so the strength of the absorption near the edge is uncertain. Where that absorption is strong, the index is uncertain too, even at long wavelengths. In a magnet one shift for all transitions is crude, and those within an ion's own shell, which colour many such crystals, are missing. Its magnetic order, with its orbitals, has less symmetry than the given structure, and so adds to any difference between polarisations. Domains, or warmth, would average that part out. With Am, spin–orbit coupling could lower the edge by anything from almost nothing to about 1.2 eV, and no value from this spectrum is corrected for that. If p, d or f levels of Am form a band edge, spin–orbit coupling mixes them, which can brighten a weak or forbidden transition, though not one that parity forbids, and can shrink the spread between polarisations. r²SCAN misplaces the f levels of Am, so the transitions from or to them are unreliable.", "The order of its spins splits polarisations that the given structure makes alike, so the spread of the onsets is unsure, and the birefringence may owe something to that order.", "The remaining notes are on the crystal's structure and ground state.", "In its magnetic order, a distortion strains the crystal by up to 0.7% and shifts atoms by up to 0.06 Å, which is averaged out in the structure that is given."]}, "run_times": {"this_property": ["HSE06 single point with band energies, 2 runs (28 atoms, 30 k-points, bands at 8 k-points, spin-polarised): 4.3 to 12 min each on 16 vCPUs.", "PBEsol+U single point, 2 runs (28 atoms, 12 k-points, spin-polarised): 18 to 32 s each on 4 vCPUs (Intel Xeon).", "PBEsol+U search for the lowest filling of the orbitals (28 atoms, 12 k-points, spin-polarised, light settings): 75 s on 4 vCPUs (Intel Xeon).", "r²SCAN single point with independent-particle optics, 2 runs (28 atoms, 180 k-points, spin-polarised): 55 s (1 k-point for the optics, 82 empty bands) and 17 min (115 empty bands, k·p interpolation between the k-points) on 16 vCPUs (Intel Xeon).", "Together these used 9.3 vCPU-hours."]}}